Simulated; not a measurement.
{"formula": "YMg2Au8", "space_group": "C2/m", "property": "plasma frequency and Fermi velocity", "method": {"name": "r²SCAN", "program": "The DFT code and BoltzTraP2 26.3.1", "known_error": "In our tests on 28 metals, its plasma frequencies missed the measured ones by 13% in the median and were mostly too high, most of all in the magnets Fe and FeSn, at 1.7 and 2.6 times the measured."}, "notes": ["BoltzTraP2 interpolated the bands from 783 irreducible k-points. The sums over the Fermi surface are at 300 K, without spin–orbit coupling. The plasma frequency is Drude's, unscreened. All electrons are taken to have one mean free path λ, which isn't calculated. Correlations that make electrons heavier are left out."], "structure": {"cell": {"a": 14.993, "b": 4.147, "c": 6.729, "beta": 106.31}, "sites": [["Y", "2a", 0, 0, 0], ["Mg", "4i", 0.277, 0, 0.3424], ["Au", "4i", 0.1056, 0, 0.4613], ["Au", "4i", 0.1819, 0, 0.9091], ["Au", "4i", 0.3561, 0, 0.7974], ["Au", "4i", 0.4565, 0, 0.2811]], "relaxed_in": "r²SCAN", "starting_structure": "a calculated one from the Alexandria database"}, "values": {"plasma_frequency_eV": 5.0, "rms_fermi_velocity_1e5_m_per_s": 8.27, "resistivity_times_mean_free_path_1e-16_ohm_m2": 17.1, "lowest_plasma_frequency_eV": 4.85, "highest_plasma_frequency_eV": 5.1, "resistivity_times_mean_free_path_along_best_axis_1e-16_ohm_m2": 16.7, "resistivity_times_mean_free_path_along_worst_axis_1e-16_ohm_m2": 17.7}, "ground_state": {"method": "r²SCAN", "program": "dft", "energy_above_hull_meV_per_atom": 29, "magnetic_order": "none"}, "notes_on_the_results": {"notes": ["The plasma frequency is 5.10 eV along b, 5.03 at 8° from the normal to the ab plane and 4.85 at 8° from a, with a root mean square of 5.00. On their own k-mesh, these sums have 0.25 states per eV and atom at the Fermi level.", "The resistivity times λ is 16.7 × 10⁻¹⁶ Ω m² along b, 17.0 at 18° from [101] and 17.7 at 25° from [10−1], with a harmonic mean of 17.1."]}, "run_times": {"this_property": ["r²SCAN single point with band energies, 5 runs (11 atoms, 225 k-points): from 15 s (bands at 121 k-points) to 32 s (bands at 783 k-points) on 16 vCPUs (AMD EPYC), summing to 2.0 min.", "BoltzTraP2, band interpolation and Boltzmann transport, 3 runs (11 atoms, 5 bands): from 8 s (121 irreducible k-points) to 11 s (783 irreducible k-points) on 4 vCPUs (AMD EPYC), summing to 30 s.", "Together these used 34 vCPU-minutes."]}}